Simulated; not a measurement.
{"material": "amorphous Hf₀.₈Pr₀.₂O₁.₆₃N₀.₁₈ on AlGaAs₂", "family": "amorphous insulators on silicon, germanium and other cubic channels", "design": {"channel": "AlGaAs2", "host": "Hf", "guest": "Pr", "share": 0.2, "nitrogen": 0.1}, "what": "one cell of amorphous Hf₀.₈Pr₀.₂O₁.₆₃N₀.₁₈", "formula": "Hf28Pr7N7O56", "method": "Quenched from the melt with the learned potential PET-MAD, which also gave the vibrations, and relaxed with its cell in r²SCAN (our DFT code). The gap with vibrations is from one snapshot, so its difference from the gap at rest is noisy. A gap is at Γ. It passes over one filled level for every 20 anions, and up to as many empty ones that are spread over fewer than ten atoms. The optical permittivity is from r²SCAN in VASP.", "check_against_measurements": {"summary": "This method failed its check, against internal photoemission from one group on 12 channels and photoemission from seven groups on silicon. Between channels, a change in the insulator's conduction edge over the channel's valence edge was 0.68 eV off (root mean square), where 0.5 was allowed and predicting no change gives 0.70. A change of insulator was 0.69 eV off for electrons, against 0.64, and 0.87 for holes, against 0.92. Without silica, both were about twice as far off as predicting no change. Against internal photoemission, the conduction edges of insulators other than silica lay 0.5 eV too low on silicon, on average, and 0.5 eV too high on germanium. Barriers for holes were 0.7 eV too high on average, and Al₂O₃'s and HfO₂'s on silicon 0.9 to 2.3 eV too high. Nine of the alloy channels weren't compared, SiGe among them. The channel's gap, which the barrier for electrons subtracts, is unchecked, as are the density, the permittivity and the bonds.", "properties": {}}, "known_limit": "Where our DFT code holds a lanthanide's 4f shell in the core, it uses pslibrary's PAW files with an added f projector. That projector was set by agreement with VASP, so a repeat in VASP isn't wholly independent.", "caveats": ["The learned potential treated Pr as La. DFT has Pr with its 4f shell in the core, so the edges leave out any 4f levels.", "By our own rule, a cell is partly crystallised if its cations' strongest Bragg peak is over half a perfect crystal's. Glassy ones have 0.15 to 0.4 of it, and some lie between.", "The hybrid's gaps of these glasses can miss those of real films by about 2 eV either way. Silica's is 9.9 eV against a measured 8.9 (Afanas'ev and Stesmans, 2000)."], "quench_ps": 13.8, "partly_crystallised": false, "density_g_cm3": 8.474, "optical_permittivity_zz": 4.399, "gap_ev": {"r2scan": 3.715, "hse06": 4.571, "dielectric_dependent_pbe0": 5.126, "dielectric_dependent_pbe0_with_vibrations": 5.196}, "cations": {"Hf": {"anions_around": 5.964, "median_bond_angstrom": 2.099}, "Pr": {"anions_around": 7.714, "median_bond_angstrom": 2.518}}, "largest_force_left_ev_angstrom": 0.044, "structure_from_learned_potential": {"lattice_angstrom": [[11.122, 0.0, 0.0], [0.0, 11.122, 0.0], [0.0, 0.0, 11.122]], "sites_fractional": [["O", 0.9859, 0.4798, 0.7391], ["O", 0.5696, 0.7424, 0.2025], ["O", 0.2285, 0.9646, 0.473], ["O", 0.9928, 0.7033, 0.7952], ["Hf", 0.2603, 0.5699, 0.3793], ["Pr", 0.3563, 0.3457, 0.7388], ["O", 0.6068, 0.538, 0.2992], ["Hf", 0.9558, 0.4324, 0.124], ["Hf", 0.1094, 0.8295, 0.465], ["O", 0.7377, 0.4474, 0.8583], ["O", 0.243, 0.8948, 0.0956], ["Hf", 0.1478, 0.1066, 0.5757], ["O", 0.131, 0.7972, 0.6495], ["O", 0.9713, 0.6945, 0.5174], ["O", 0.3654, 0.7027, 0.3027], ["Hf", 0.7224, 0.2552, 0.1876], ["O", 0.9256, 0.4123, 0.335], ["O", 0.5316, 0.003, 0.5713], ["Hf", 0.7548, 0.461, 0.4023], ["Pr", 0.0549, 0.7962, 0.1051], ["O", 0.5457, 0.3638, 0.1196], ["O", 0.8933, 0.5933, 0.0455], ["Hf", 0.3899, 0.1105, 0.2005], ["N", 0.1041, 0.7351, 0.3055], ["Hf", 0.5662, 0.4472, 0.9562], ["Hf", 0.0085, 0.8876, 0.7509], ["Pr", 0.233, 0.0281, 0.9244], ["O", 0.9904, 0.9963, 0.1552], ["Hf", 0.6389, 0.7873, 0.9489], ["O", 0.376, 0.473, 0.9551], ["O", 0.6253, 0.6063, 0.0148], ["O", 0.7452, 0.6885, 0.8286], ["O", 0.7715, 0.7916, 0.0878], ["Hf", 0.6209, 0.6762, 0.6821], ["Hf", 0.0466, 0.1439, 0.2266], ["Hf", 0.8789, 0.5731, 0.8645], ["Pr", 0.7277, 0.285, 0.7223], ["N", 0.1023, 0.2742, 0.6403], ["Hf", 0.5266, 0.6768, 0.3862], ["O", 0.3059, 0.8204, 0.8169], ["O", 0.3196, 0.4554, 0.2237], ["Pr", 0.8683, 0.0585, 0.9635], ["Hf", 0.5735, 0.1359, 0.9656], ["Hf", 0.2284, 0.4815, 0.0659], ["Hf", 0.6803, 0.9693, 0.6827], ["O", 0.0403, 0.9271, 0.9243], ["O", 0.404, 0.1064, 0.0152], ["O", 0.575, 0.8381, 0.7747], ["O", 0.5815, 0.1311, 0.1659], ["O", 0.4607, 0.7686, 0.9882], ["O", 0.9988, 0.97, 0.5605], ["N", 0.8255, 0.6297, 0.3239], ["O", 0.7707, 0.4351, 0.1596], ["O", 0.7961, 0.1194, 0.2907], ["O", 0.2226, 0.2461, 0.8617], ["Hf", 0.1037, 0.6137, 0.653], ["Hf", 0.3511, 0.6598, 0.8733], ["O", 0.1471, 0.0179, 0.732], ["O", 0.2464, 0.6571, 0.0359], ["Hf", 0.4753, 0.165, 0.5147], ["O", 0.5278, 0.2944, 0.8628], ["N", 0.0717, 0.4241, 0.9811], ["O", 0.8665, 0.8998, 0.3751], ["O", 0.2427, 0.6979, 0.5087], ["O", 0.508, 0.5822, 0.7976], ["O", 0.7475, 0.8066, 0.6227], ["O", 0.4409, 0.9451, 0.2388], ["O", 0.4186, 0.506, 0.4327], ["O", 0.6443, 0.0999, 0.8006], ["O", 0.8328, 0.3701, 0.5457], ["O", 0.7611, 0.0998, 0.5747], ["O", 0.6909, 0.5909, 0.5271], ["O", 0.4885, 0.7185, 0.5659], ["N", 0.0317, 0.1713, 0.4145], ["O", 0.7277, 0.2193, 0.0085], ["O", 0.933, 0.2496, 0.1363], ["Hf", 0.0605, 0.3195, 0.8187], ["Hf", 0.8772, 0.0641, 0.4476], ["O", 0.8423, 0.9547, 0.7812], ["O", 0.2125, 0.1542, 0.1706], ["O", 0.6475, 0.9664, 0.9978], ["N", 0.4214, 0.2196, 0.346], ["Hf", 0.7248, 0.6259, 0.1628], ["O", 0.9225, 0.2146, 0.8384], ["Hf", 0.8011, 0.7567, 0.4608], ["Hf", 0.0019, 0.5917, 0.3563], ["Pr", 0.3577, 0.869, 0.6244], ["Hf", 0.4782, 0.3883, 0.2926], ["N", 0.1142, 0.4978, 0.4829], ["O", 0.6526, 0.3203, 0.3499], ["O", 0.096, 0.5138, 0.2075], ["O", 0.3259, 0.158, 0.6075], ["Hf", 0.3829, 0.7978, 0.1493], ["O", 0.64, 0.8163, 0.4037], ["O", 0.2449, 0.5613, 0.7522], ["Pr", 0.6703, 0.9366, 0.2298], ["Hf", 0.0085, 0.3441, 0.5023], ["O", 0.5368, 0.2964, 0.6109]]}, "structure_after_r2scan": {"lattice_angstrom": [[11.086, -0.033, -0.001], [-0.033, 11.116, 0.074], [-0.001, 0.074, 11.097]], "sites_fractional": [["O", 0.9885, 0.4821, 0.7386], ["O", 0.5696, 0.74, 0.2028], ["O", 0.2339, 0.9677, 0.4708], ["O", 0.9944, 0.7057, 0.7945], ["Hf", 0.2589, 0.5609, 0.3736], ["Pr", 0.3586, 0.3492, 0.7388], ["O", 0.6053, 0.5359, 0.3024], ["Hf", 0.9567, 0.4355, 0.1273], ["Hf", 0.114, 0.8314, 0.462], ["O", 0.7383, 0.4516, 0.8548], ["O", 0.2431, 0.8928, 0.0933], ["Hf", 0.1526, 0.1096, 0.5728], ["O", 0.1368, 0.7973, 0.6478], ["O", 0.9721, 0.6979, 0.5162], ["O", 0.3623, 0.697, 0.2995], ["Hf", 0.7244, 0.2559, 0.1882], ["O", 0.9235, 0.4156, 0.3374], ["O", 0.526, 0.0042, 0.5769], ["Hf", 0.7527, 0.4595, 0.4078], ["Pr", 0.0498, 0.7979, 0.0983], ["O", 0.5469, 0.3624, 0.1192], ["O", 0.8973, 0.5985, 0.0471], ["Hf", 0.3887, 0.1065, 0.2021], ["N", 0.0951, 0.7443, 0.3009], ["Hf", 0.5668, 0.4494, 0.9539], ["Hf", 0.0114, 0.8884, 0.7472], ["Pr", 0.235, 0.0254, 0.9211], ["O", 0.9805, 0.9962, 0.1469], ["Hf", 0.6397, 0.7871, 0.95], ["O", 0.3761, 0.4718, 0.9546], ["O", 0.6268, 0.6058, 0.0168], ["O", 0.748, 0.691, 0.8319], ["O", 0.774, 0.793, 0.0912], ["Hf", 0.6221, 0.6747, 0.6841], ["Hf", 0.0409, 0.1392, 0.2259], ["Hf", 0.8828, 0.5743, 0.8656], ["Pr", 0.727, 0.2837, 0.7272], ["N", 0.1052, 0.2758, 0.6391], ["Hf", 0.5236, 0.6739, 0.3873], ["O", 0.3072, 0.824, 0.819], ["O", 0.3198, 0.4502, 0.2215], ["Pr", 0.8646, 0.0553, 0.9592], ["Hf", 0.5743, 0.1374, 0.9699], ["Hf", 0.228, 0.479, 0.0637], ["Hf", 0.6783, 0.9695, 0.6852], ["O", 0.0412, 0.9308, 0.9204], ["O", 0.4036, 0.1063, 0.017], ["O", 0.5733, 0.837, 0.7765], ["O", 0.5829, 0.1298, 0.1677], ["O", 0.4615, 0.7655, 0.9891], ["O", 0.9997, 0.9674, 0.5579], ["N", 0.823, 0.6295, 0.3273], ["O", 0.7711, 0.437, 0.1586], ["O", 0.7989, 0.1202, 0.2917], ["O", 0.2215, 0.2446, 0.8634], ["Hf", 0.106, 0.6136, 0.6497], ["Hf", 0.3497, 0.6612, 0.8738], ["O", 0.1526, 0.0171, 0.7268], ["O", 0.2424, 0.6547, 0.0302], ["Hf", 0.479, 0.1689, 0.5166], ["O", 0.5305, 0.2945, 0.8629], ["N", 0.0689, 0.4256, 0.9812], ["O", 0.8565, 0.9038, 0.3747], ["O", 0.2409, 0.6964, 0.5014], ["O", 0.5088, 0.581, 0.8012], ["O", 0.744, 0.8083, 0.6223], ["O", 0.4436, 0.9417, 0.2386], ["O", 0.4143, 0.4998, 0.4327], ["O", 0.6474, 0.0976, 0.8055], ["O", 0.8321, 0.3683, 0.5505], ["O", 0.7577, 0.1021, 0.5761], ["O", 0.6906, 0.5895, 0.5317], ["O", 0.4875, 0.7139, 0.5683], ["N", 0.0312, 0.1714, 0.4155], ["O", 0.7306, 0.2198, 0.0091], ["O", 0.9338, 0.2533, 0.14], ["Hf", 0.0609, 0.3193, 0.817], ["Hf", 0.8751, 0.0648, 0.4508], ["O", 0.8435, 0.9529, 0.7782], ["O", 0.2087, 0.148, 0.1752], ["O", 0.6506, 0.9662, 0.0013], ["N", 0.4214, 0.217, 0.346], ["Hf", 0.7246, 0.6263, 0.1655], ["O", 0.9214, 0.2151, 0.8352], ["Hf", 0.7984, 0.7578, 0.4614], ["Hf", 0.0012, 0.5975, 0.3566], ["Pr", 0.3574, 0.8645, 0.622], ["Hf", 0.4788, 0.3855, 0.291], ["N", 0.1122, 0.4987, 0.4832], ["O", 0.6532, 0.318, 0.3513], ["O", 0.0999, 0.5155, 0.2109], ["O", 0.3279, 0.1684, 0.607], ["Hf", 0.3831, 0.7974, 0.1491], ["O", 0.6357, 0.8142, 0.4037], ["O", 0.2493, 0.561, 0.748], ["Pr", 0.6739, 0.9352, 0.2289], ["Hf", 0.0069, 0.3436, 0.502], ["O", 0.5399, 0.3012, 0.6114]]}, "run_times": ["r²SCAN and HSE06 on the channel's crystal in our DFT code (8 atoms): 41 s on 16 vCPUs (AMD EPYC).", "melt, quench and vibrations of the glass with PET-MAD, 6 runs (98 atoms): 1,016 to 1,277 s each on 4 vCPUs (Intel Xeon).", "r²SCAN relaxation of the glass in our DFT code, 6 runs (98 atoms): 283 to 910 s each on 16 vCPUs (AMD EPYC, Intel Xeon).", "levels of the glass in our DFT code, once with HSE06 and twice with dielectric-dependent PBE0, 6 runs (98 atoms): 601 to 1,090 s each on 16 vCPUs (Intel Xeon).", "melt and quench of the insulator on the channel with PET-MAD, 10 runs (226 atoms): 621 to 1,468 s each on 16 vCPUs (AMD EPYC, Intel Xeon).", "r²SCAN relaxation of the stack in our DFT code, 10 runs (226 atoms): 269 to 1,190 s each on 16 vCPUs (AMD EPYC, Intel Xeon)."]}